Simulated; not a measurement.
{"conductor": "Rh (fcc)", "grain_boundary": "asymmetric 52.2° boundary (5 -11 3)/(-5 -9 7) (Σ31)", "series": ["Asymmetric high-angle grain boundaries in Rh (fcc)", "The asymmetric 52.2° boundary (5 -11 3)/(-5 -9 7) (Σ31) in cubic conductors"], "method_of_the_energies": "Plane-wave PAW DFT in our DFT code, at 0 K, without vibrations or spin–orbit coupling. The periodic cell has 208 atoms, and two boundaries about 16 Å apart, which an inversion makes alike. r²SCAN relaxed its atoms (to 0.015 eV/Å, on a coarser mesh, and without the program's test for saddles) and its third vector. The energies are single points on a mesh of 24 k-points in the whole zone, in a single layer along the normal, with a Gaussian smearing of 0.15 eV extrapolated to none, and with the search for lower electronic states on. Those in PBEsol and RPBE are on r²SCAN's structures, scaled evenly to each method's own bulk volume. The plane waves fade out smoothly around 450 eV in r²SCAN, 450 eV in PBEsol and 450 eV in RPBE. The boundary's energy is the excess over the perfect crystal, on the same k-points in the plane, so that much of their error cancels.", "method_of_the_resistance": "Landauer transmission at zero bias between two semi-infinite perfect crystals, from plane-wave PAW DFT in our DFT code, in r²SCAN, PBEsol and LAK (the meta-GGA of Lebeda, Aschebrock and Kümmel), all on one structure. The junction's potential comes from a slab of 300 atoms, with about 15 Å or more of each crystal, k-points that span 38 Å or more, a Gaussian smearing of 0.1 eV and no search for lower electronic states. Each crystal's potential comes from a bulk run of its own. The plane waves fade out smoothly around 450 eV in r²SCAN, 360 eV in PBEsol and 570 eV in LAK. The conductance per area, G, is averaged over the electrons' energies at 300 K, with the atoms at rest, and is summed over 52 inequivalent k-points in r²SCAN, on a fixed mesh of 10×10. With G₁ and G₂ the perfect crystals' ballistic conductances, the specific resistance is 1/G − (1/G₁ + 1/G₂)/2, a formula that takes the arriving electrons' directions to be randomised. 1 fΩ m² is 10⁻¹⁵ Ω m². The junction is one boundary of the periodic cell, cut midway to the next on each side, and not relaxed again. The program's second, refined self-consistent run was left out.", "structure_found_by": "Learned potentials only proposed the structures. 2 independent searches, and one more from their best, made 2,275 trials on the learned NEP89 and PET-MAD-XS, many with annealing, that varied the grains' slide and the boundary's number of atoms. The learned PET-MAD ranked the best. r²SCAN relaxed 5 candidates, and this is the lowest that ended soundly, as the relaxation's mesh ranked them. No larger repeat was tried, and the search kept the boundary to a layer about 10 Å thick.", "tests": "These tests began from our usual meshes, which have a single layer of k-points along the normal. We tested one randomly drawn high-angle boundary in each of nine conductors, in r²SCAN. Grains about 1.7 times as thick changed the energy by at most 3%. Outside MoSi2, they changed the resistance by 4% in Cu and by under 2% in the rest. In six, 18 Å of each crystal in place of 11, and a finer sum over k-points, each changed the resistance by under 1%. MoSi2's changed by 7% with a longer slab and by 2% with a finer sum. Searches twice as long, from other seeds, changed the energy by at most 1.9% for eight boundaries in elemental metals and eight in compounds, but two of their resistances by 5 and 9%. For one boundary each in CoAl, RhAl, IrAl, NiSi and NiSi2, 22 Å of each crystal in place of 15 changed the resistance by at most 0.4%, though a crystal's potential had strayed by up to 0.5 eV. On 15 ordered grain boundaries in 11 conductors, 25 Å of each crystal in the slab changed the resistance by at most 0.5%. As a second code, SIESTA with TBtrans repeated 21 of our smaller general boundaries and faults in PBEsol, on the same structures and by the same formula. Of those, 9 had guests, and all were drawn at random. Our DFT code's whole resistance differed from SIESTA's by a median 0.9%, and by at most 19%.", "lab_check": "This method missed its lab check. As a share of what measured polycrystals show for each boundary crossed, which is itself uncertain by up to twofold, the median resistance of three to five clean general boundaries was about 110% in Al, 30% in Cu and 30% in Ni. Against less certain measurements it was about 110% in Ag, 50% in Au and 90% in Mo. In Zn the search gave too few boundaries to compare. Earlier studies by this method missed too, as real boundaries in bulk metals resisted more than the calculated ones. These energies haven't been compared with measurements.", "geometry": {"chosen": "At random, from the boundaries with unlike planes on the two sides that fit a small periodic cell, are turned by over 15° and lie over 10° from a symmetric one, leaving out those near Σ3 to Σ11. It stands for a general boundary, but isn't a draw from a real film's.", "lower grain": {"plane": "(5 -11 3)", "along_x": "[-1 -1 -2]"}, "upper grain": {"plane": "(-5 -9 7)", "along_x": "[-1 -1 -2]"}, "disorientation_deg": 52.2, "that_smallest_equivalent_rotation's_axis_from_the_boundary's_normal_deg": 90, "sigma": 31, "largest_strain_of_either_grain_in_the_plane_percent": 0.0, "r²SCAN_lattice_constants_A": [3.801, 3.801, 3.801]}, "energy_J_m2": {"r²SCAN": 1.34, "PBEsol": 1.47, "RPBE": 1.2}, "second_code": {"about": "The energy in J/m², from r²SCAN single points without spin in both programs, on the same structures and the same coarser k-points. VASP's cutoff is 600 eV.", "our DFT code": 1.322, "VASP": 1.31, "difference_percent": -0.9}, "resistance": {"r²SCAN": {"specific_resistance_fOhm_m2": 0.396, "conductance_per_fOhm_m2": 1.206, "perfect_crystal's_ballistic_conductance_per_fOhm_m2": {"lower grain": 2.36, "upper grain": 2.26}, "percent_of_channels_reflected": {"lower grain": 48.8, "upper grain": 46.7}, "percent_that_must_reflect_for_want_of_a_channel_at_the_same_wavevector_of_this_cell": {"lower grain": 5.0, "upper grain": 1.0}, "change_in_the_resistance_on_every_other_k_point_percent": 0.5}, "PBEsol": {"specific_resistance_fOhm_m2": 0.407, "conductance_per_fOhm_m2": 1.188, "perfect_crystal's_ballistic_conductance_per_fOhm_m2": {"lower grain": 2.35, "upper grain": 2.25}, "percent_of_channels_reflected": {"lower grain": 49.4, "upper grain": 47.2}, "percent_that_must_reflect_for_want_of_a_channel_at_the_same_wavevector_of_this_cell": {"lower grain": 5.0, "upper grain": 1.0}, "change_in_the_resistance_on_every_other_k_point_percent": 0.2}, "LAK": {"specific_resistance_fOhm_m2": 0.383, "conductance_per_fOhm_m2": 1.228, "perfect_crystal's_ballistic_conductance_per_fOhm_m2": {"lower grain": 2.37, "upper grain": 2.27}, "percent_of_channels_reflected": {"lower grain": 48.2, "upper grain": 46.0}, "percent_that_must_reflect_for_want_of_a_channel_at_the_same_wavevector_of_this_cell": {"lower grain": 5.0, "upper grain": 1.0}, "change_in_the_resistance_on_every_other_k_point_percent": 0.9}}, "its_range_across_methods_as_percent_of_their_mean": 5.9, "resistivity_that_one_such_boundary_across_a_line_every_10_nm_would_add_uOhm_cm": {"r²SCAN": 3.96, "PBEsol": 4.07, "LAK": 3.83}, "resistance_over_that_of_a_wall_that_scatters_every_electron_at_random": {"r²SCAN": 0.91, "PBEsol": 0.93, "LAK": 0.89}, "copper_by_the_same_methods": {"of": "the same boundary", "specific_resistance_fOhm_m2": {"r²SCAN": 0.193, "PBEsol": 0.193, "LAK": 0.199}, "this_one's_over_that": {"r²SCAN": 2.1, "PBEsol": 2.1, "LAK": 1.9}}, "another_form_of_this_boundary": {"about": "In r²SCAN, the next form, as the relaxation's mesh ranked them.", "energy_J_m2": 1.36, "specific_resistance_fOhm_m2": 0.408}, "the_boundary": {"about": "In r²SCAN, against the perfect crystal with as many atoms. An atom is disturbed if its dozen or so nearest neighbours lie, as a root mean square, over 0.27 Å from their places on either side.", "repeat's_area_A2": 89.9, "excess_volume_A3_per_A2": 0.26, "disturbed_atoms_per_nm2": 33.4, "thickness_of_their_layer_A": 4.5, "change_in_pairs_within_3.24_A_per_nm2": {"Rh–Rh": -13.3}, "shortest_distances_A": {"Rh–Rh": {"here": 2.4, "in_the_bulk": 2.69}}, "roomiest_hole's_distance_to_its_atoms_A": {"here": 2.09, "in_the_bulk": 1.9}}, "structure": {"repeat_in_the_plane_A": [[9.3096, 0.0, 0.0], [0.7758, 9.6586, 0.0]], "lower_crystal": {"fills_the_heights_below_A": 0.0, "vectors_A": [[-4.6548, 0.0, 0.0], [-0.7758, -9.6586, 0.0], [0.7758, 2.5549, 0.3053]], "atoms_A": [["Rh", 9.698, 8.381, -0.153]]}, "atoms_between_A": [["Rh", 0.388, 1.28, 0.16], ["Rh", 5.042, 1.28, 0.16], ["Rh", 5.817, 3.833, 0.469], ["Rh", 1.162, 3.833, 0.469], ["Rh", 1.937, 6.375, 0.756], ["Rh", 6.592, 6.375, 0.756], ["Rh", 7.371, 8.931, 1.059], ["Rh", 2.716, 8.931, 1.059], ["Rh", 7.368, 1.841, 1.379], ["Rh", 2.714, 1.841, 1.379], ["Rh", 3.489, 4.404, 1.681], ["Rh", 8.144, 4.404, 1.681], ["Rh", 4.265, 6.948, 1.985], ["Rh", 8.92, 6.948, 1.985], ["Rh", 9.703, 9.503, 2.281], ["Rh", 5.048, 9.503, 2.281], ["Rh", 5.041, 2.406, 2.607], ["Rh", 0.386, 2.406, 2.607], ["Rh", 1.154, 4.955, 2.924], ["Rh", 5.809, 4.955, 2.924], ["Rh", 6.593, 7.49, 3.195], ["Rh", 1.939, 7.49, 3.195], ["Rh", 1.944, 0.394, 3.49], ["Rh", 6.598, 0.394, 3.49], ["Rh", 2.724, 2.977, 3.8], ["Rh", 7.378, 2.977, 3.8], ["Rh", 3.483, 5.521, 4.147], ["Rh", 8.137, 5.521, 4.147], ["Rh", 8.931, 8.056, 4.418], ["Rh", 4.276, 8.056, 4.418], ["Rh", 4.275, 0.957, 4.725], ["Rh", 8.93, 0.957, 4.725], ["Rh", 0.382, 3.531, 5.065], ["Rh", 5.037, 3.531, 5.065], ["Rh", 1.133, 6.079, 5.377], ["Rh", 5.788, 6.079, 5.377], ["Rh", 1.961, 8.611, 5.586], ["Rh", 6.616, 8.611, 5.586], ["Rh", 6.637, 1.553, 5.869], ["Rh", 1.982, 1.553, 5.869], ["Rh", 7.361, 4.103, 6.265], ["Rh", 2.707, 4.103, 6.265], ["Rh", 3.443, 6.64, 6.629], ["Rh", 8.098, 6.64, 6.629], ["Rh", 8.944, 9.167, 6.884], ["Rh", 4.289, 9.167, 6.884], ["Rh", 4.243, 2.093, 7.228], ["Rh", 8.898, 2.093, 7.228], ["Rh", 9.656, 4.656, 7.616], ["Rh", 5.001, 4.656, 7.616], ["Rh", 1.231, 0.125, 7.834], ["Rh", 5.886, 0.125, 7.834], ["Rh", 1.096, 7.199, 7.841], ["Rh", 5.751, 7.199, 7.841], ["Rh", 1.9, 2.636, 8.243], ["Rh", 6.555, 2.636, 8.243], ["Rh", 2.699, 5.192, 8.7], ["Rh", 7.354, 5.192, 8.699], ["Rh", 7.937, 7.741, 9.17], ["Rh", 3.282, 7.74, 9.17], ["Rh", 0.746, 9.072, 9.753], ["Rh", 5.401, 9.072, 9.753], ["Rh", 2.434, 0.779, 9.999], ["Rh", 7.088, 0.779, 9.999], ["Rh", 4.72, 2.087, 10.099], ["Rh", 9.375, 2.087, 10.099], ["Rh", 9.377, 4.742, 10.49], ["Rh", 4.722, 4.741, 10.491], ["Rh", 7.058, 3.415, 10.585], ["Rh", 2.403, 3.415, 10.585], ["Rh", 7.029, 6.013, 11.102], ["Rh", 2.374, 6.013, 11.102], ["Rh", 4.715, 7.253, 11.404], ["Rh", 9.37, 7.253, 11.404], ["Rh", 7.041, 8.59, 11.731], ["Rh", 2.386, 8.59, 11.731], ["Rh", 8.595, 0.276, 12.071], ["Rh", 3.94, 0.276, 12.071], ["Rh", 6.251, 1.575, 12.357], ["Rh", 1.597, 1.575, 12.357], ["Rh", 3.955, 2.901, 12.596], ["Rh", 8.61, 2.901, 12.596], ["Rh", 1.59, 4.208, 12.928], ["Rh", 6.245, 4.208, 12.928], ["Rh", 8.583, 5.487, 13.211], ["Rh", 3.928, 5.487, 13.211], ["Rh", 1.596, 6.802, 13.553], ["Rh", 6.251, 6.802, 13.553], ["Rh", 3.926, 8.114, 13.85], ["Rh", 8.581, 8.114, 13.85], ["Rh", 1.598, 9.42, 14.18], ["Rh", 6.253, 9.42, 14.18], ["Rh", 7.809, 1.095, 14.468], ["Rh", 3.154, 1.095, 14.468], ["Rh", 5.484, 2.392, 14.764], ["Rh", 0.83, 2.392, 14.764], ["Rh", 7.813, 3.685, 15.07], ["Rh", 3.159, 3.685, 15.07], ["Rh", 5.476, 5.0, 15.352], ["Rh", 0.822, 5.0, 15.352], ["Rh", 7.811, 6.301, 15.673], ["Rh", 3.156, 6.301, 15.672], ["Rh", 0.824, 7.611, 16.003], ["Rh", 5.478, 7.611, 16.003]], "upper_crystal": {"fills_the_heights_above_A": 16.139, "vectors_A": [[-4.6548, 0.0, 0.0], [-0.7758, -9.6586, 0.0], [2.3274, 1.3086, 0.3053]], "atoms_A": [["Rh", 2.381, -0.733, 16.291]]}}, "run_times": ["r²SCAN relaxation of the bulk, in our DFT code (1 atoms): 8 s on 16 vCPUs (AMD EPYC).", "search for the boundary's low forms, on the learned potentials NEP89, PET-MAD-XS and PET-MAD, 3 runs: 1,871 to 1,908 s each on 32 vCPUs (AMD EPYC).", "r²SCAN relaxation of a form of the boundary, in our DFT code, 5 runs (198 to 208 atoms): 333 to 446 s each on 16 vCPUs (AMD EPYC 9755, Intel Xeon, Intel Xeon 6975P-C).", "r²SCAN single points of the grains' perfect crystals, in our DFT code (1 atoms): 10 s on 16 vCPUs (Intel Xeon 6975P-C).", "r²SCAN single point of the bicrystal, in our DFT code, 2 runs (202 to 208 atoms): 126 to 141 s each on one H100.", "r²SCAN single points of the grains' perfect crystals, in our DFT code (1 atoms): 21 s on one H100.", "PBEsol relaxation of the bulk, in our DFT code (1 atoms): 6 s on 16 vCPUs (AMD EPYC).", "PBEsol single point of the bicrystal, in our DFT code (208 atoms): 70 s on one H100.", "PBEsol single points of the grains' perfect crystals, in our DFT code (1 atoms): 11 s on one H100.", "RPBE relaxation of the bulk, in our DFT code (1 atoms): 6 s on 16 vCPUs (AMD EPYC).", "RPBE single point of the bicrystal, in our DFT code (208 atoms): 42 s on one H100.", "RPBE single points of the grains' perfect crystals, in our DFT code (1 atoms): 13 s on one H100.", "r²SCAN transmission in our DFT code, 2 runs (298 to 300 atoms): 234 to 238 s each on one H100.", "PBEsol transmission in our DFT code (300 atoms): 193 s on one H100.", "LAK transmission in our DFT code (300 atoms): 307 s on one H100."]}